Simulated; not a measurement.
{"material": "KTa₀.₂₅Sb₀.₇₅O₃/CaZrO₃ on KTa₀.₂₅Sb₀.₇₅O₃(001)", "family": "junctions of perovskite oxides", "design": {"substrate": "KTa0.25Sb0.75O3", "face": "001", "first": "KTa0.25Sb0.75O3", "second": "CaZrO3"}, "junction": "KTa₀.₂₅Sb₀.₇₅O₃/CaZrO₃ on KTa₀.₂₅Sb₀.₇₅O₃(001)", "structure": "perovskite", "substrate": "KTa₀.₂₅Sb₀.₇₅O₃", "face": "(001)", "method": {"program": "dft", "version": "0.2.0 for most permittivities and relaxations of superlattices", "settings": "PAW at 520 eV. Each layer is relaxed in r²SCAN as a strained bulk crystal. Its band edges are those of a dielectric-dependent hybrid, which is PBE0 with its share of exact exchange set once to the inverse of the layer's electronic permittivity in r²SCAN. r²SCAN adds the shifts from a finer k-mesh and from spin–orbit coupling. The potentials at the atoms of an r²SCAN superlattice line up the two layers, whose middles are held while the interfaces relax, and the barriers are the mean of its two interfaces'."}, "check_against_measurements": {"summary": "The barrier for holes was compared with five measured junctions (Schafranek et al., 2011; Treske et al., 2015; Baniecki et al., 2017; Kim et al., 2019; Hoffmann et al., 2026), which are too few for a verdict. Two of the five are photoemission values that their authors think 0.3 and 0.4 eV too small, and two more junctions were left out since laboratories disagree. Its mean error was 0.58 eV in a value, more than the measured values' mean size of 0.34 eV, and 0.43 eV in a change between two junctions, which beats predicting no change (0.73 eV) only through one of the five. Two barriers calculated as 1.1 eV were measured as 0.16 and 0.30 eV, and one calculated as −0.54 eV as 0.15 eV. HSE06, which hadn't been chosen beforehand, did better on the same five, with 0.37 eV in a value and 0.16 eV in a change. The barrier for electrons did worse than predicting no change, with a mean error of 1.2 eV on six junctions, whose values were derived from valence offsets and gaps, or from tunnelling fits that their authors call underestimates (Kim et al., 2017 and 2019; Cho et al., 2021). Alloys and the gaps are unchecked.", "properties": {"barrier for holes": {"bar": "missed, with too few cases, an error in a change of 0.43 eV, against a bar of 0.35 and 0.73 for predicting no change, and an error in a value of 0.58 eV, against a bar of 0.17", "least_change_taken_as_resolved": "0.75 eV"}}, "failed": {"barrier for electrons": "an error in a change of 0.83 eV, against a bar of 0.13 and 0.27 for predicting no change"}}, "warnings": "An alloy is one small ordered cell, the interfaces are undoped, and the atoms don't vibrate. Whether a layer could be grown, or would relax its strain, separate or take another structure, is untested. Each bulk layer keeps a centre of inversion, so a ferroelectric is calculated unpolarised. The superlattice's free planes can polarise. In five junctions with a titanate, barring their moves in the plane changed the r²SCAN line-up by up to 0.05 eV. Relaxed in the DFT code's r²SCAN, eleven alloys' lattice constants lay from 0.1% below to 0.8% above the interpolated ones, so an alloy's strains can be out by that much. Two B cations in equal amounts are in rock-salt order, whose gap may be far from a random alloy's. The layers share an AO plane at one interface and a BO₂ plane at the other, and the barriers are the mean of the two. Those planes leave no charge even where the cations' valences differ, so any electron gas is left out.", "definitions": "The barrier for electrons is the second layer's conduction edge less the first's, and that for holes is the first's valence edge less the second's. Of the four methods, the last is the result, and the only one that the check against measurements speaks of. The substrate only sets the lattice in the plane. Strain is positive under tension, against a lattice that in an alloy is interpolated linearly between calculated ones.", "barriers_from_the_first_layer_into_the_second_eV": {"r²SCAN": {"electrons": 2.947, "holes": 0.087}, "HSE06": {"electrons": 3.146, "holes": -0.032}, "dielectric-dependent hybrid": {"electrons": 3.149, "holes": -0.066}, "that hybrid with spin–orbit coupling": {"electrons": 3.14, "holes": -0.083}}, "calculated_alignment": "between straddling and staggered, as one barrier is under 0.1 eV", "layers": [{"material": "KTa₀.₂₅Sb₀.₇₅O₃", "is_an_ordered_model_of_an_alloy": true, "strains_along_the_cell_vectors_in_the_plane_percent": [0.0, 0.0], "principal_strains_in_the_plane_percent": [0.0, 0.0], "strain_along_the_growth_percent": -0.14, "mean_bonds_A": {"Ta–O": 1.986, "Sb–O": 1.984}, "mean_B_O_B_angles_degrees": {"in the plane": 180.0, "across the plane": 180.0}, "electronic_permittivity_r2scan": 4.19, "share_of_exact_exchange": 0.239, "orbitals_of_the_edges_r2scan": {"valence": {"O 2p": 1.0}, "conduction": {"O 2s": 0.201, "O 2p": 0.228, "Ta 6s": 0.034, "Ta 5d": 0.006, "Sb 5s": 0.513, "K 4s": 0.013}}, "gap_eV": {"r²SCAN": 1.502, "HSE06": 2.493, "dielectric-dependent hybrid": 3.122, "that hybrid with spin–orbit coupling": 3.131}, "structure_before_relaxing_A": {"symbols": ["O", "O", "O", "O", "O", "O", "O", "O", "O", "O", "O", "O", "Ta", "Sb", "Sb", "Sb", "K", "K", "K", "K"], "cell": [[5.616, 0.0, 0.0], [0.0, 5.616, 0.0], [0.0, 0.0, 7.942]], "positions": [[1.2636, 1.5444, -0.198556], [4.0716, 1.2636, 0.198556], [1.5444, 4.3524, -0.198556], [4.3524, 4.0716, 0.198556], [0.280792, 0.0, 1.9855], [2.527208, 2.808, 1.9855], [1.2636, 1.5444, 4.169556], [4.0716, 1.2636, 3.772444], [1.5444, 4.3524, 4.169556], [4.3524, 4.0716, 3.772444], [-0.280792, 0.0, 5.9565], [3.088792, 2.808, 5.9565], [0.0, 0.0, 0.0], [2.808, 2.808, 0.0], [0.0, 0.0, 3.971], [2.808, 2.808, 3.971], [2.808, 0.0, 1.9855], [0.0, 2.808, 1.9855], [2.808, 0.0, 5.9565], [0.0, 2.808, 5.9565]]}, "structure_after_relaxing_A": {"symbols": ["O", "O", "O", "O", "O", "O", "O", "O", "O", "O", "O", "O", "Ta", "Sb", "Sb", "Sb", "K", "K", "K", "K"], "cell": [[5.616, 0.0, 0.0], [0.0, 5.616, 0.0], [1.4e-05, -3e-06, 7.930695]], "positions": [[1.404524, 1.404463, 7.930686], [4.211556, 1.404534, 4.3e-05], [1.404458, 4.211463, 7.930652], [4.21149, 4.211534, 9e-06], [-1e-06, -2e-06, 1.986376], [2.807891, 2.808018, 1.986855], [1.404314, 1.404916, 3.965368], [4.2111, 1.404316, 3.965289], [1.404913, 4.211681, 3.965406], [4.211699, 4.211081, 3.965327], [5.616015, -1e-06, 5.944319], [2.808122, 2.807979, 5.94384], [0.0, 0.0, -0.0], [2.808, 2.808, -0.0], [7e-06, -1e-06, 3.965347], [2.808007, 2.807999, 3.965347], [2.807944, 2.3e-05, 1.992923], [-7.8e-05, 2.808039, 1.992935], [2.808069, -2.5e-05, 5.937772], [9.1e-05, 2.807959, 5.93776]]}}, {"material": "CaZrO₃", "is_an_ordered_model_of_an_alloy": false, "strains_along_the_cell_vectors_in_the_plane_percent": [-0.97, -0.97], "principal_strains_in_the_plane_percent": [-0.97, -0.97], "strain_along_the_growth_percent": 0.6, "mean_bonds_A": {"Zr–O": 2.092}, "mean_B_O_B_angles_degrees": {"in the plane": 145.1, "across the plane": 145.2}, "electronic_permittivity_r2scan": 4.27, "share_of_exact_exchange": 0.234, "orbitals_of_the_edges_r2scan": {"valence": {"O 2p": 0.988, "Zr 4p": 0.009}, "conduction": {"O 2p": 0.034, "Zr 4d": 0.966}}, "gap_eV": {"r²SCAN": 4.536, "HSE06": 5.607, "dielectric-dependent hybrid": 6.205, "that hybrid with spin–orbit coupling": 6.188}, "structure_before_relaxing_A": {"symbols": ["O", "O", "O", "O", "O", "O", "O", "O", "O", "O", "O", "O", "Zr", "Zr", "Zr", "Zr", "Ca", "Ca", "Ca", "Ca"], "cell": [[5.616, 0.0, 0.0], [0.0, 5.616, 0.0], [0.0, 0.0, 8.067034]], "positions": [[1.2636, 1.5444, -0.201676], [4.0716, 1.2636, 0.201676], [1.5444, 4.3524, -0.201676], [4.3524, 4.0716, 0.201676], [0.2808, 0.0, 2.016759], [2.5272, 2.808, 2.016759], [1.2636, 1.5444, 4.235193], [4.0716, 1.2636, 3.831841], [1.5444, 4.3524, 4.235193], [4.3524, 4.0716, 3.831841], [-0.2808, 0.0, 6.050276], [3.0888, 2.808, 6.050276], [0.0, 0.0, 0.0], [2.808, 2.808, 0.0], [0.0, 0.0, 4.033517], [2.808, 2.808, 4.033517], [2.808, 0.0, 2.016759], [0.0, 2.808, 2.016759], [2.808, 0.0, 6.050276], [0.0, 2.808, 6.050276]]}, "structure_after_relaxing_A": {"symbols": ["O", "O", "O", "O", "O", "O", "O", "O", "O", "O", "O", "O", "Zr", "Zr", "Zr", "Zr", "Ca", "Ca", "Ca", "Ca"], "cell": [[5.616, 0.0, 0.0], [0.0, 5.616, 0.0], [0.0, 0.0, 8.068097]], "positions": [[1.103431, 1.70206, 7.609632], [3.911431, 1.10594, 0.458466], [1.704569, 4.51006, 7.609632], [4.512569, 3.91394, 0.458466], [0.592144, 0.223662, 2.017024], [2.215856, 3.031662, 2.017024], [1.103431, 1.70206, 4.492514], [3.911431, 1.10594, 3.575583], [1.704569, 4.51006, 4.492514], [4.512569, 3.91394, 3.575583], [5.023856, -0.223662, 6.051073], [3.400144, 2.584338, 6.051073], [-0.0, -0.0, 0.0], [2.808, 2.808, 0.0], [0.0, -0.0, 4.034049], [2.808, 2.808, 4.034049], [2.869679, -0.26276, 2.017024], [-0.061679, 2.54524, 2.017024], [2.746321, 0.26276, 6.051073], [0.061679, 3.07076, 6.051073]]}}], "superlattice": {"thicknesses_A": {"CaZrO₃": 22.2, "KTa₀.₂₅Sb₀.₇₅O₃": 25.8}, "atoms_held": [1, 3, 6, 8, 11, 14, 17, 20, 23, 26, 29, 31, 34, 36, 39, 42, 45, 48, 51, 53, 56, 59, 63, 66, 70, 73, 76, 79, 82, 85, 89, 92, 95, 98, 102, 105, 108, 111, 115, 118], "structure_before_relaxing_A": {"symbols": ["O", "O", "O", "O", "O", "O", "O", "O", "O", "O", "O", "O", "O", "O", "O", "O", "O", "O", "O", "O", "O", "O", "O", "O", "O", "O", "O", "O", "O", "O", "O", "O", "O", "Zr", "Zr", "Zr", "Zr", "Zr", "Zr", "Zr", "Zr", "Zr", "Zr", "Zr", "Ca", "Ca", "Ca", "Ca", "Ca", "Ca", "Ca", "Ca", "Ca", "Ca", "Ca", "O", "O", "O", "O", "O", "O", "O", "O", "O", "O", "O", "O", "O", "O", "O", "O", "O", "O", "O", "O", "O", "O", "O", "O", "O", "O", "O", "O", "O", "O", "O", "O", "O", "O", "O", "O", "O", "O", "O", "Ta", "Ta", "Ta", "Sb", "Sb", "Sb", "Sb", "Sb", "Sb", "Sb", "Sb", "Sb", "Sb", "K", "K", "K", "K", "K", "K", "K", "K", "K", "K", "K", "K", "K"], "cell": [[5.616, 0.0, 0.0], [0.0, 5.616, 0.0], [4.6e-05, -1e-05, 47.962025]], "positions": [[1.103476, 1.70205, 47.50356], [1.103431, 1.70206, 7.609632], [1.103431, 1.70206, 15.677729], [3.911431, 1.10594, 8.526563], [3.911431, 1.10594, 16.59466], [1.704614, 4.51005, 47.50356], [1.704569, 4.51006, 7.609632], [1.704569, 4.51006, 15.677729], [4.512569, 3.91394, 8.526563], [4.512569, 3.91394, 16.59466], [0.592144, 0.223662, 2.017024], [0.592144, 0.223662, 10.085121], [0.592144, 0.223662, 18.153218], [2.215856, 3.031662, 2.017024], [2.215856, 3.031662, 10.085121], [2.215856, 3.031662, 18.153218], [1.103431, 1.70206, 4.492514], [1.103431, 1.70206, 12.560611], [1.103431, 1.70206, 20.628708], [3.911431, 1.10594, 3.575583], [3.911431, 1.10594, 11.64368], [3.911431, 1.10594, 19.711777], [1.704569, 4.51006, 4.492514], [1.704569, 4.51006, 12.560611], [1.704569, 4.51006, 20.628708], [4.512569, 3.91394, 3.575583], [4.512569, 3.91394, 11.64368], [4.512569, 3.91394, 19.711777], [5.023856, 5.392338, 6.051073], [5.023856, 5.392338, 14.11917], [3.400144, 2.584338, 6.051073], [3.400144, 2.584338, 14.11917], [3.400144, 2.584338, 22.187267], [-0.0, -0.0, -0.0], [5.616, -0.0, 8.068097], [5.616, -0.0, 16.136194], [2.808, 2.808, 8.068097], [2.808, 2.808, 16.136194], [5.616, -0.0, 4.034049], [5.616, -0.0, 12.102146], [5.616, -0.0, 20.170243], [2.808, 2.808, 4.034049], [2.808, 2.808, 12.102146], [2.808, 2.808, 20.170243], [2.869679, 5.35324, 2.017024], [2.869679, 5.35324, 10.085121], [2.869679, 5.35324, 18.153218], [5.554321, 2.54524, 2.017024], [5.554321, 2.54524, 10.085121], [5.554321, 2.54524, 18.153218], [2.746321, 0.26276, 6.051073], [2.746321, 0.26276, 14.11917], [0.061679, 3.07076, 6.051073], [0.061679, 3.07076, 14.11917], [0.061679, 3.07076, 22.187267], [1.404514, 1.404465, 24.169932], [1.404528, 1.404462, 32.100627], [1.404542, 1.404459, 40.031322], [4.21156, 1.404533, 24.169984], [4.211574, 1.40453, 32.100679], [4.211588, 1.404527, 40.031374], [4.211556, 1.404534, 4.3e-05], [1.404448, 4.211465, 24.169898], [1.404462, 4.211462, 32.100593], [1.404476, 4.211459, 40.031288], [4.211494, 4.211533, 24.16995], [4.211508, 4.21153, 32.100645], [4.211522, 4.211527, 40.03134], [4.21149, 4.211534, 9e-06], [5.616003, -3e-06, 26.156317], [5.616017, -6e-06, 34.087012], [5.616031, -9e-06, 42.017707], [2.807895, 2.808017, 26.156796], [2.807909, 2.808014, 34.087491], [2.807923, 2.808011, 42.018186], [1.404318, 1.404915, 28.135309], [1.404332, 1.404912, 36.066004], [1.404346, 1.404909, 43.996699], [4.211104, 1.404315, 28.13523], [4.211118, 1.404312, 36.065925], [4.211132, 1.404309, 43.99662], [1.404917, 4.21168, 28.135347], [1.404931, 4.211677, 36.066042], [1.404945, 4.211674, 43.996737], [4.211703, 4.21108, 28.135268], [4.211717, 4.211077, 36.065963], [4.211731, 4.211074, 43.996658], [5.616005, 1e-06, 22.183565], [5.616019, -2e-06, 30.11426], [5.616033, -5e-06, 38.044955], [4.7e-05, -8e-06, 45.97565], [2.808126, 2.807978, 30.113781], [2.80814, 2.807975, 38.044476], [2.808154, 2.807972, 45.975171], [5.616004, -1e-06, 24.169941], [5.616018, -4e-06, 32.100636], [5.616032, -7e-06, 40.031331], [2.808004, 2.807999, 24.169941], [2.808018, 2.807996, 32.100636], [2.808032, 2.807993, 40.031331], [2.808, 2.808, 0.0], [5.616011, -2e-06, 28.135288], [5.616025, -5e-06, 36.065983], [5.616039, -8e-06, 43.996678], [2.808011, 2.807998, 28.135288], [2.808025, 2.807995, 36.065983], [2.808039, 2.807992, 43.996678], [2.807948, 2.2e-05, 26.162864], [2.807962, 1.9e-05, 34.093559], [2.807976, 1.6e-05, 42.024254], [5.615926, 2.808038, 26.162876], [5.61594, 2.808035, 34.093571], [5.615954, 2.808032, 42.024266], [2.808059, 5.615977, 22.177018], [2.808073, 5.615974, 30.107713], [2.808087, 5.615971, 38.038408], [2.808101, 5.615968, 45.969103], [9.5e-05, 2.807958, 30.107701], [0.000109, 2.807955, 38.038396], [0.000123, 2.807952, 45.969091]]}, "structure_after_relaxing_A": {"symbols": ["O", "O", "O", "O", "O", "O", "O", "O", "O", "O", "O", "O", "O", "O", "O", "O", "O", "O", "O", "O", "O", "O", "O", "O", "O", "O", "O", "O", "O", "O", "O", "O", "O", "Zr", "Zr", "Zr", "Zr", "Zr", "Zr", "Zr", "Zr", "Zr", "Zr", "Zr", "Ca", "Ca", "Ca", "Ca", "Ca", "Ca", "Ca", "Ca", "Ca", "Ca", "Ca", "O", "O", "O", "O", "O", "O", "O", "O", "O", "O", "O", "O", "O", "O", "O", "O", "O", "O", "O", "O", "O", "O", "O", "O", "O", "O", "O", "O", "O", "O", "O", "O", "O", "O", "O", "O", "O", "O", "O", "Ta", "Ta", "Ta", "Sb", "Sb", "Sb", "Sb", "Sb", "Sb", "Sb", "Sb", "Sb", "Sb", "K", "K", "K", "K", "K", "K", "K", "K", "K", "K", "K", "K", "K"], "cell": [[5.616, 0.0, 0.0], [0.0, 5.616, 0.0], [4.6e-05, -1e-05, 47.962025]], "positions": [[1.194894, 1.698348, 47.89263], [1.103431, 1.70206, 7.609632], [1.102023, 1.692334, 15.641985], [3.911431, 1.10594, 8.526563], [3.87329, 1.084222, 16.555823], [1.657767, 4.428714, 47.895402], [1.704569, 4.51006, 7.609632], [1.683337, 4.502899, 15.680819], [4.512569, 3.91394, 8.526563], [4.499658, 3.918722, 16.62974], [0.455116, 0.181838, 2.043173], [0.592144, 0.223662, 10.085121], [0.552975, 0.281963, 18.127544], [2.347479, 2.966855, 2.011681], [2.215856, 3.031662, 10.085121], [2.228337, 2.971905, 18.130469], [1.107147, 1.680728, 4.476158], [1.103431, 1.70206, 12.560611], [0.952994, 1.841944, 20.568606], [3.837219, 1.021332, 3.634443], [3.911431, 1.10594, 11.64368], [3.915999, 1.161217, 19.687161], [1.705488, 4.488275, 4.455855], [1.704569, 4.51006, 12.560611], [1.71408, 4.5644, 20.269265], [4.583108, 3.824204, 3.639099], [4.512569, 3.91394, 11.64368], [4.485121, 3.942717, 19.905972], [5.013414, 5.379601, 6.063208], [5.023856, 5.392338, 14.11917], [3.406586, 2.573721, 6.055938], [3.400144, 2.584338, 14.11917], [3.145703, 2.827084, 22.258368], [0.029498, 0.005114, 0.000953], [5.616, 0.0, 8.068097], [5.593565, 0.016968, 16.12252], [2.808, 2.808, 8.068097], [2.801147, 2.804975, 16.12334], [5.579472, -0.006853, 4.058566], [5.616, 0.0, 12.102146], [5.644994, 0.027788, 20.112691], [2.841074, 2.799455, 4.066439], [2.808, 2.808, 12.102146], [2.72215, 2.787328, 20.135318], [2.780516, 5.415644, 1.972817], [2.869679, 5.35324, 10.085121], [2.823911, 5.355373, 18.164843], [5.599862, 2.585232, 1.967718], [5.554321, 2.54524, 10.085121], [5.518777, 2.592822, 18.228743], [2.73424, 0.254512, 6.034583], [2.746321, 0.26276, 14.11917], [0.0693, 3.064275, 6.036877], [0.061679, 3.07076, 14.11917], [-0.076451, 3.02743, 22.209116], [1.38556, 1.451102, 24.043957], [1.404528, 1.404462, 32.100627], [1.405407, 1.41249, 40.013478], [4.246056, 1.41023, 24.248257], [4.211574, 1.40453, 32.100679], [4.213772, 1.412654, 40.033824], [3.961753, 1.286976, 0.388695], [1.405841, 4.180176, 24.070594], [1.404462, 4.211462, 32.100593], [1.405246, 4.220501, 40.01325], [4.260541, 4.188581, 24.303905], [4.211508, 4.21153, 32.100645], [4.213328, 4.221009, 40.033734], [4.33351, 4.010253, 0.383994], [5.709138, 0.00948, 26.185862], [5.616017, -6e-06, 34.087012], [5.652489, 5.630911, 42.0089], [2.743118, 2.782198, 26.163434], [2.807909, 2.808014, 34.087491], [2.768819, 2.825238, 42.007279], [1.420596, 1.402747, 28.185513], [1.404332, 1.404912, 36.066004], [1.415541, 1.433755, 44.028385], [4.221958, 1.402437, 28.12065], [4.211118, 1.404312, 36.065925], [4.217986, 1.437901, 43.919647], [1.420817, 4.20592, 28.171181], [1.404931, 4.211677, 36.066042], [1.417361, 4.232165, 44.030783], [4.22054, 4.207206, 28.108152], [4.211717, 4.211077, 36.065963], [4.208002, 4.235541, 43.922646], [5.467667, -0.147403, 22.273302], [5.607766, -0.005237, 30.116412], [5.616033, -5e-06, 38.044955], [-0.108243, 0.019601, 45.919026], [2.836497, 2.810259, 30.121161], [2.80814, 2.807975, 38.044476], [2.961586, 2.819372, 46.001262], [5.613152, 0.019875, 24.181775], [5.616018, -4e-06, 32.100636], [5.621731, 0.008399, 40.024272], [2.834573, 2.818327, 24.188632], [2.808018, 2.807996, 32.100636], [2.808786, 2.816688, 40.031267], [2.770533, 2.823003, 0.043367], [5.633964, -0.002546, 28.147551], [5.616025, -5e-06, 36.065983], [5.614409, 0.025302, 43.976317], [2.816554, 2.803177, 28.150086], [2.808025, 2.807995, 36.065983], [2.823441, 2.832622, 43.99234], [2.821425, -0.004573, 26.187212], [2.807962, 1.9e-05, 34.093559], [2.808587, 0.017464, 42.011299], [5.633607, 2.809716, 26.200303], [5.61594, 2.808035, 34.093571], [5.621836, 2.825656, 42.010794], [2.818614, 5.680556, 22.209106], [2.817472, 5.613725, 30.117773], [2.808087, 5.615971, 38.038408], [2.8097, 5.670104, 45.916627], [0.005774, 2.806838, 30.117469], [0.000109, 2.807955, 38.038396], [0.011593, 2.858748, 45.907643]]}}, "run_times": ["r²SCAN relaxation of a strained layer in the DFT code, 4 runs (20 atoms): 28 to 67 s each on 16 vCPUs (AMD EPYC, Intel Xeon).", "r²SCAN bands and permittivity of a strained layer in the DFT code, 2 runs (20 atoms): 83 to 99 s each on 16 vCPUs (AMD EPYC, Intel Xeon).", "r²SCAN, HSE06, dielectric-dependent hybrid and spin–orbit levels of a strained layer in the DFT code, 2 runs (20 atoms): 102 to 124 s each on 16 vCPUs (AMD EPYC).", "r²SCAN relaxation of the superlattice (120 atoms): 441 s on 16 vCPUs (Intel Xeon)."]}